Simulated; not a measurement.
{"property": "binding energies and charge levels of a defect pair", "host": "silicon", "formula": "Si", "space_group": "Fd-3m", "defect": "N on a site of Si next to Sb on a site of Si", "symbol": "N_Si–Sb_Si", "method": "The defects' values and the gaps are calculated by DFT, and not measured. The main ones are the hybrid HSE06's, with r²SCAN's beside them where those were obtained. The program is the DFT code, a plane-wave PAW code, at 420 eV, with one mean-value k-point in each supercell. In every functional the cell is held at r²SCAN's lattice, and the host's sites and the distances between them are r²SCAN's. At each charge r²SCAN relaxed many starts in the small cell (sites, bonds made or broken, spins and random moves), and the best of those in the main cell. HSE06 then relaxed the best few at the charges that might be stable, with further starts where a carrier might settle on one atom. In the main cell the lowest states' energies add r²SCAN's change from that k-point to a 2×2×2 mesh. Charged cells have Kumagai and Oba's correction (Phys. Rev. B 89, 195205), by our own code, with the static permittivity. Band edges are the perfect crystal's in the same functional, a hybrid's from a coarse mesh plus r²SCAN's change to a fine one, and they aren't shifted to the measured gap. As a check of the size, r²SCAN's lowest structures were relaxed again in the large cell. There is no spin–orbit coupling, dispersion term or vibrational energy. Each run's spin is collinear and fixed. Open shells with no net spin were tried only on dangling bonds in a covalent crystal, or where some moments had turned over by themselves. Holes on separate anions were mostly tried only with parallel spins, so their net spin is undecided.", "known_error": "Against 60 measured levels of pairs, most of them in Si and none a deep one in an oxide, this method's HSE06 missed by 0.09 eV on average and by at most 0.42, so close levels or spins may be in the wrong order, and 14 of the 60 came out metastable or at or beyond a band's edge. Against 18 measured binding energies HSE06 missed by 0.21 eV on average and by at most 0.74, nearly always binding too strongly. Other functionals' values weren't checked against measurements. Levels in wide-gap oxides and nitrides are probably less sure, since they move with the share of exact exchange. The large cell moved about 95% of r²SCAN's levels and bindings by 0.09 eV or less, though it tends to move a layered host's further. Searching 61 defects again, with three times the random moves, found a lower state in HSE06 for 5 of them, by 0.2 to 0.5 eV, and at 7 of 183 stable charges.", "definitions": "The two parts are nearest neighbours of their kinds of site, and an interstitial lies beside its partner or on an atom beside it. A binding energy is the separate parts' energy less the pair's, so it's positive where they attract. At a fixed charge the parts share it in the cheapest way that their counted states allow, which may leave a hole (h⁺) or an electron (e⁻) to the crystal. At a given Fermi level each has its own stable charge, and electrons come and go at that level. A neutral defect is the lowest of its neutral state and its charged ones with their carriers given to the crystal, at the band's edge or self-trapped. Each charge has the lowest sites, shape and spin that were found for it, so a level may join states on unlike sites. Levels are thermodynamic. Stable charges, structures and unlabelled values are HSE06's. A level at or just beyond an edge is of a localised state, and may lie inside the real gap, above all where HSE06's is too narrow. Another functional's values are for the same charges, from its own valence band, and may lie outside its own gap. They're left out where no such state was obtained in it, or its lowest isn't counted. A state isn't counted if a carrier has over 30% of its weight spread on the far half of the atoms, so shallow, hydrogen-like levels are missing, and such a donor or acceptor shows as charged across the gap. Nor is one in which the host breaks down at an extreme charge, by joining its anions with more holes than the parts bring or by further atoms leaving their sites, though most that have a milder charge's shape do count, as do most pairs with v_O at +2. Such states weren't searched in full. A state's energy is its cell's less the perfect cell's, with its electrons exchanged at the valence band's top and no reservoir for its atoms. Its nearest atoms are in Å from its middle. An atom's moment is the spin in its share of the cell, which can be a neighbour's dangling bond's. A small v is a vacancy.", "notes_with_values_in_HSE06_unless_they_name_another_method": [], "band_gap_eV": {"HSE06": 1.14, "r2SCAN": 0.77}, "binding_energies": {"at_fixed_charge": [{"reaction": "N_Si(-1) + Sb_Si(+1) → N_Si–Sb_Si(0)", "binding_eV": {"HSE06": 1.45, "r2SCAN": 1.42, "r2SCAN_in_the_large_cell": 1.4}}], "by_fermi_level_in_HSE06": [{"fermi_level": "the valence band's top", "reaction": "N_Si(+1) + Sb_Si(+1) + 2 e⁻ → N_Si–Sb_Si(0)", "binding_eV": {"HSE06": 0.06}}, {"fermi_level": "mid-gap", "reaction": "N_Si(0) + Sb_Si(+1) + e⁻ → N_Si–Sb_Si(0)", "binding_eV": {"HSE06": 1.1}}, {"fermi_level": "the conduction band's bottom", "reaction": "N_Si(-1) + Sb_Si(+1) → N_Si–Sb_Si(0)", "binding_eV": {"HSE06": 1.45}}], "between_neutral_defects_in_HSE06": {"binding_eV": {"HSE06": 1.67}, "with_their_carriers_in_the_crystal": ["Sb_Si(+1)"]}}, "stable_charges_in_HSE06": [0], "charge_transition_levels": [], "parts_alone": {"N_Si": {"stable_charges_in_HSE06": [1, 0, -1], "charge_transition_levels": [{"transition": "(+1/0)", "above_valence_band_eV": {"HSE06": 0.47, "r2SCAN": 0.17, "r2SCAN_in_the_large_cell": 0.17}, "below_conduction_band_in_HSE06_eV": 0.68}, {"transition": "(0/-1)", "above_valence_band_eV": {"HSE06": 0.93, "r2SCAN": 0.68, "r2SCAN_in_the_large_cell": 0.67}, "below_conduction_band_in_HSE06_eV": 0.22}]}, "Sb_Si": {"stable_charges_in_HSE06": [1], "charge_transition_levels": []}}, "states": [{"method": "HSE06, with r²SCAN's change to the finer mesh in its energy", "charge": 2, "stable_for_fermi_levels_eV": null, "net_spin_μB": 0, "structure": "One Si lies between the sites, with 1 N at 1.76 Å, 4 Si at 2.43 to 3.10 Å and 1 Sb at 2.71 Å. One Sb lies on a 4-fold site of Si, with 4 Si at 2.55 to 2.71 Å. One N lies 0.74 Å from a 4-fold site of Si, with 3 Si at 1.76 to 1.82 Å. A 4-fold site of Si is empty, 1.43 Å from the Si, 2.13 Å from the Sb and 2.47 Å from the N.", "energy_eV": {"HSE06": -5597.549}, "of_which_Kumagai_Oba_correction_eV": 0.408}, {"method": "HSE06, with r²SCAN's change to the finer mesh in its energy", "charge": 0, "stable_for_fermi_levels_eV": [0.0, 1.14], "net_spin_μB": 0, "structure": "One N lies 0.83 Å from a 4-fold site of Si, with 3 Si at 1.82 to 1.83 Å. One Sb lies on a 4-fold site of Si, with 3 Si at 2.54 to 2.55 Å and 1 N at 3.06 Å. Those two atoms are 3.06 Å apart.", "energy_eV": {"HSE06": -5598.696}, "of_which_Kumagai_Oba_correction_eV": 0, "nearest_atoms": ["N -0.88 0.89 0.88", "Sb 0.88 -0.89 -0.88", "Si -1.66 1.66 -0.57", "Si 0.58 1.66 1.66", "Si -1.66 -0.57 1.66", "Si 2.43 -2.43 0.41", "Si -0.41 -2.43 -2.43", "Si 2.43 0.41 -2.43", "Si -0.46 3.15 3.15", "Si -3.15 3.15 0.46", "Si -3.15 0.46 3.15"]}], "search": {"charges_tried": [-2, -1, 0, 1, 2, 3, 4], "r2SCAN_relaxations_in_the_small_cell": 390, "r2SCAN_relaxations_in_the_main_cell": 23, "HSE06_relaxations": 2}, "host_crystal": {"lattice": "relaxed in r²SCAN", "primitive_cell_Å": ["0.0000 2.7221 -2.7221", "-2.7221 -2.7221 0.0000", "0.0000 2.7221 2.7221"], "atoms_Å": ["Si -2.0415 0.6805 -2.0416", "Si -0.6805 2.0416 2.0416"], "static_permittivity_in_r2SCAN_xx_yy_zz": [11.7, 11.7, 11.7], "supercells": {"small": {"atoms": 64, "nearest_image_Å": 10.9}, "main": {"atoms": 216, "nearest_image_Å": 16.3, "matrix": [[-3, -6, -3], [-3, 0, 3], [-3, 0, -3]], "k_point": [0.23, -0.23, -0.25]}, "large": {"atoms": 512, "nearest_image_Å": 21.8}}}, "run_times": ["search of many r²SCAN relaxations, four at a time, in the small cell, 11 runs (64 atoms): 256 to 1,319 s each on 16 vCPUs (AMD EPYC).", "r²SCAN relaxation, in the main cell, 27 runs: 70 to 513 s each on 8 vCPUs (AMD EPYC, Intel Xeon).", "HSE06 band edges, in the primitive cell (2 atoms): 7 s on 32 vCPUs (AMD EPYC).", "r²SCAN band edges, in the primitive cell, 2 runs (2 atoms): 6 to 14 s each on 32 vCPUs (AMD EPYC).", "HSE06 relaxation, in the main cell, 3 runs: 7 to 9 s each on one H100.", "r²SCAN single point, in the main cell on 2×2×2 k-points, 11 runs: 87 to 259 s each on 16 vCPUs (AMD EPYC).", "r²SCAN single point, in the main cell, 2 runs: 62 to 71 s each on 8 vCPUs (AMD EPYC).", "r²SCAN relaxation, in the large cell: 113 s on 32 vCPUs (AMD EPYC).", "r²SCAN relaxation, in the large cell, 2 runs: 10 s each on one H100."]}